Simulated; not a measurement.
{"formula": "SrMoO4", "space_group": "P2_1/c", "property": "electric field gradients and quadrupole couplings", "method": {"name": "r²SCAN", "program": "dft", "known_error": "In our tests on 74 crystals, 83 quadrupole couplings of various elements lay typically 10% from the measured ones, and within 25% four times in five, though small ones can be far off."}, "notes": ["The gradients are for atoms at rest. Vzz is the tensor's principal value of largest size. A coupling is the size of eQVzz/h, for the isotope's tabulated quadrupole moment Q (Stone, IAEA, INDC(NDS)-0833, 2021). A site's number counts its element's sites in the structure's order.", "The remaining notes are on the crystal's structure and ground state.", "In a wide-gap oxide of Ti, V, Nb, Ta, Mo or W, the gap in r²SCAN is typically 0 to 15% below the measured edge of absorption, by our tests."], "caution": "Some of these results are doubtful; see the notes after them.", "structure": {"cell": {"a": 7.088, "b": 7.521, "c": 8.726, "beta": 126.66}, "sites": [["Sr", "4e", 0.1727, 0.1522, 0.2731], ["Mo", "4e", 0.3152, 0.6653, 0.1965], ["O", "4e", 0.1239, 0.6498, 0.6116], ["O", "4e", 0.1845, 0.0025, 0.7486], ["O", "4e", 0.3373, 0.6043, 0.0128], ["O", "4e", 0.392, 0.2188, 0.113]], "relaxed_in": "r²SCAN", "starting_structure": "a guess, made by putting other elements into another crystal's structure, and relaxing or resizing it with learned potentials"}, "values": {"sites": {"Sr": {"Vzz_1e21_V_per_m2": 7.17, "asymmetry": 0.23, "isotope": "87Sr", "quadrupole_coupling_size_MHz": 52.9, "highest_NQR_line_MHz": 8.78}, "Mo": {"Vzz_1e21_V_per_m2": -7.34, "asymmetry": 0.9, "isotope": "95Mo", "quadrupole_coupling_size_MHz": 3.91, "highest_NQR_line_MHz": 1.05}, "O1": {"Vzz_1e21_V_per_m2": 1.38, "asymmetry": 0.17, "Vzz_axis": "towards a neighbouring Mo", "isotope": "17O", "quadrupole_coupling_size_MHz": 0.852, "highest_NQR_line_MHz": 0.254}, "O2": {"Vzz_1e21_V_per_m2": 1.6, "asymmetry": 0.79, "Vzz_axis": "towards a neighbouring Mo", "isotope": "17O", "quadrupole_coupling_size_MHz": 0.993, "highest_NQR_line_MHz": 0.272}, "O3": {"Vzz_1e21_V_per_m2": 1.41, "asymmetry": 0.28, "Vzz_axis": "at 14° to its shortest bond (to Mo)", "isotope": "17O", "quadrupole_coupling_size_MHz": 0.875, "highest_NQR_line_MHz": 0.259}, "O4": {"Vzz_1e21_V_per_m2": 1.68, "asymmetry": 0.4, "Vzz_axis": "towards a neighbouring Mo", "isotope": "17O", "quadrupole_coupling_size_MHz": 1.04, "highest_NQR_line_MHz": 0.302}}}, "measured": ["Measured on SrMoO4 (I41/a): quadrupole coupling 22.8 MHz (for Sr, for ⁸⁷Sr, by nuclear magnetic resonance, on a powder)."], "ground_state": {"method": "r²SCAN", "program": "dft", "energy_above_hull_meV_per_atom": 53, "magnetic_order": "none"}, "notes_on_the_results": {"notes": ["By Löwdin's projections, O2's p orbital along the axis of Vzz holds 1.55 electrons, and the two across it 1.64 each on average; O3's p orbital along the axis of Vzz holds 1.54 electrons, and the two across it 1.63 each on average; O4's p orbital along the axis of Vzz holds 1.54 electrons, and the two across it 1.63 each on average. These counts move charge from anions to cations, so they compare only between sites with like neighbours, and to about 0.03 electron. In our tests an imbalance of under 0.2 electron followed the gradient poorly.", "Where the asymmetry is near 1, Vzz's sign and axis say little.", "The remaining notes are on the crystal's structure and ground state.", "The crystal lies 53 meV per atom above another structure of this formula, one from the Materials Project in space group I4_1/a."]}, "run_times": {"this_property": ["r²SCAN single point with electric field gradients (24 atoms, 120 k-points): 14 s on 16 vCPUs (Intel Xeon).", "r²SCAN single point (24 atoms, 120 k-points): 15 s on 16 vCPUs (AMD EPYC).", "Together these used 7.7 vCPU-minutes."]}}